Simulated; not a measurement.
{"formula": "Ba2BiZnO6", "space_group": "Fm-3m", "property": "magnetic moments under pressure", "method": {"name": "r²SCAN, from cells of slightly less and more volume with the shape and atoms relaxed, at 0 K", "program": "dft", "known_error": "In our tests of r²SCAN on three strongly magnetic metals, the net moment's fall with pressure was within 12% of the measured one in two of them, but three times too small in YFe₂, and in 29 crystals whose d ln m/d ln V was 1 or more, another meta-GGA found no magnetic order in half, and typically differed by a factor of two in the rest."}, "notes": ["The values leave out spin–orbit coupling.", "The remaining notes are on the crystal's structure and ground state.", "r²SCAN can give a metal moments that are too large, or that the real one lacks, and can choose the wrong order."], "caution": "Some of these results are doubtful; see the notes after them.", "values": {"log_moment_slope_with_log_volume": null, "hydrostatic_bulk_modulus_GPa": 110}, "structure": {"cell": {"a": 8.306}, "sites": [["Ba", "8c", 0.25, 0.25, 0.25], ["Bi", "4a", 0, 0, 0], ["Zn", "4b", 0.5, 0.5, 0.5], ["O", "24e", 0.2522, 0, 0]], "relaxed_in": "r²SCAN", "starting_structure": "a calculated one from the Open Quantum Materials Database"}, "ground_state": {"method": "r²SCAN", "program": "dft", "energy_above_hull_meV_per_atom": 69, "magnetic_order": "ferromagnetic"}, "notes_on_the_results": {"notes": ["With 2% less and more volume (steps of 0.02 in ln V), and the shape and atoms relaxed, in the same magnetic order, the pressure changes by +2.28 and −2.12 GPa, which is a bulk modulus of 110 GPa.", "The integral of the spin density's size, which is 0.12 μB per atom, changes by −10.11% when squeezed and by +2.88% when stretched. Those make no single slope, as where the spin state changes. The squeezed side alone gives a d ln m/d ln V of 5.05 and the stretched side 1.44, and neither counts as a result.", "The remaining notes are on the crystal's structure and ground state.", "The crystal's carriers and moments are those of holes in its anions' p bands. A functional without exact exchange spreads such holes too far, and so can a hybrid on the same symmetric structure. A real crystal would probably trap them, on single anions or in bonds between two, and not be a magnetic metal."]}, "run_times": {"this_property": ["r²SCAN relaxation in a fixed cell, 3 runs (10 atoms, 9×9×9 k-mesh, spin-polarised): from 11 s (2 steps) to 20 s (3 steps) on 16 vCPUs (Intel Xeon), summing to 47 s."]}}